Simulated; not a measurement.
{"material": "amorphous Al₇₈Ti₂₂ oxide", "nominal_atomic_percent": {"Al": 29.89, "O": 61.69, "Ti": 8.43}, "how_its_cells_were_made": "The learned potential PET-MAD-S 1.6 cooled 6 melts of about 100 atoms (starting temperature 2800 to 3800 K) at 62 to 84 K/ps, with its pressure corrected to DFT's, to 45% of their starting temperature, and then to 300 K in a few ps. VASP, in r²SCAN+rVV10 without spin, then relaxed each glass's atoms and volume at 0 K. Springs kept the hot anions from pairing. So fast a quench leaves more disorder than a real glass has, and the composition may really crystallise or unmix.", "cell": "Number 5 of 6. One cell's values scatter about the glass's.", "atoms_in_the_cell": {"Al": 30, "O": 61, "Ti": 8}, "structure": {"method": "A learned potential's quench, last relaxed in r²SCAN+rVV10 by our DFT code.", "cubic_cell_side_angstrom": 10.357, "positions_angstrom": {"Al": [[7.38, 7.37, 9.57], [8.85, 1.15, 1.26], [6.74, 9.97, 0.72], [3.12, 2.03, 4.05], [10.21, 2.34, 3.88], [3.8, 0.63, 6.95], [3.84, 3.86, 1.28], [3.08, 6.13, 8.87], [2.14, 7.0, 5.62], [9.21, 0.96, 6.65], [10.27, 6.49, 0.37], [1.54, 4.32, 10.33], [0.46, 6.51, 8.0], [2.98, 9.28, 9.58], [10.3, 9.41, 0.34], [5.91, 2.89, 4.88], [4.57, 1.53, 9.64], [5.7, 9.87, 5.0], [6.57, 10.12, 8.05], [5.86, 1.57, 2.54], [4.22, 9.18, 2.59], [6.3, 4.39, 0.0], [6.71, 4.94, 2.74], [1.22, 9.47, 7.53], [9.14, 3.73, 1.11], [6.04, 5.07, 7.68], [2.44, 9.54, 4.49], [8.66, 8.25, 7.06], [5.05, 6.96, 0.49], [8.17, 2.56, 8.64]], "O": [[4.3, 9.05, 4.35], [6.35, 3.29, 3.22], [3.13, 4.82, 2.66], [3.79, 7.64, 9.64], [10.29, 8.12, 7.6], [7.35, 8.51, 8.22], [7.98, 5.35, 4.08], [7.77, 1.0, 7.92], [7.05, 1.4, 1.22], [10.22, 3.75, 4.93], [2.24, 2.92, 0.87], [7.67, 4.65, 1.21], [8.6, 9.91, 0.2], [8.5, 6.8, 6.11], [0.42, 0.59, 1.13], [2.37, 7.58, 3.76], [0.51, 9.45, 3.95], [0.46, 0.66, 7.29], [5.55, 10.13, 2.08], [5.34, 5.26, 1.33], [5.95, 3.9, 6.3], [8.6, 9.7, 6.16], [5.06, 3.02, 0.18], [6.08, 6.5, 6.54], [2.7, 10.08, 2.69], [1.52, 2.0, 3.36], [5.76, 0.14, 9.57], [1.91, 8.72, 5.98], [5.42, 10.17, 6.71], [9.06, 7.77, 3.62], [2.18, 3.49, 6.37], [3.18, 5.02, 10.31], [6.03, 1.15, 4.39], [10.14, 5.17, 7.1], [9.37, 1.17, 4.86], [9.17, 2.74, 7.19], [1.21, 9.14, 9.52], [2.98, 9.81, 7.93], [9.0, 2.51, 10.21], [4.16, 7.57, 1.91], [0.59, 6.42, 4.8], [0.13, 4.86, 1.04], [4.18, 1.94, 8.0], [8.51, 10.35, 2.68], [3.45, 5.83, 5.23], [1.19, 6.16, 9.57], [6.14, 6.07, 9.42], [3.04, 0.75, 5.3], [2.13, 6.51, 7.36], [4.17, 3.14, 4.86], [8.99, 6.75, 9.61], [6.48, 8.12, 0.52], [3.3, 0.45, 0.15], [5.68, 6.1, 3.71], [7.01, 3.88, 8.77], [0.22, 7.9, 1.36], [4.25, 5.07, 7.92], [0.98, 3.56, 8.87], [4.04, 2.09, 2.47], [6.93, 8.68, 4.63], [9.36, 2.57, 2.37]], "Ti": [[6.89, 6.84, 5.03], [0.53, 3.42, 7.21], [9.51, 5.39, 5.22], [3.8, 6.27, 3.34], [8.87, 9.64, 4.2], [3.76, 4.3, 6.27], [0.42, 7.78, 3.3], [2.11, 1.2, 1.56]]}}, "density": {"method": "The volume that VASP's r²SCAN+rVV10 gave after the learned potential's quench.", "known_error": "It was 4% from the measured density (root mean square) in 45 oxide glasses and dense films.", "g_per_cm3": 3.24}, "thermal_conductivity": {"method": "Calculated by the harmonic theory of Allen and Feldman, in r²SCAN+rVV10 without spin, by our plane-wave PAW DFT code. That relaxed the cell's atoms again at its volume, to 0.003 eV/Å, and found its force constants by perturbation theory, at 500 eV and Γ. They were interpolated to 4×4×4 wavevectors, with the long-ranged forces of the Born charges. A mode's diffusivity sums its couplings to the others by the heat flux, and we gave that sum's delta function a Gaussian's standard deviation of 1.5 meV, which is four spacings of the lower half of the modes. The modes have Bose–Einstein statistics, and the structure is frozen at every temperature. Anharmonicity, the long free paths of sound waves, any electrons' heat and a film's interfaces are left out.", "known_error": "It usually reads low, and it failed its check on films. For about 55 bulk oxide glasses at room temperature, it gave a median 0.8 of the measured value, and 0.65 to 1.1 for eight in ten. About a quarter of those were measured as diffusivities, which we multiplied by our own heat capacities. For 19 oxide and nitride films the median was 0.8 too, but that range was 0.5 to 1.6, and it predicted the changes between one laboratory's films no better than assuming none. In–Zn and In–Ga–Zn oxides read 0.45 to 0.75, and no oxide of Hf or Zr could be checked. Other temperatures are nearly unchecked, and the cold values can be much lower still, as Si₃N₄'s was at 100 K.", "at_300_k_w_per_m_k": 1.39, "along_x_y_and_z_at_300_k_w_per_m_k": [1.3, 1.37, 1.5], "by_temperature_w_per_m_k": {"100 K": 0.538, "150 K": 0.851, "200 K": 1.09, "250 K": 1.26, "300 K": 1.39, "400 K": 1.56, "500 K": 1.65, "600 K": 1.71}}, "dielectric_response": {"method": "Perturbation theory in r²SCAN+rVV10 by our DFT code, on a shifted 2×2×2 mesh, with the ions' part from the harmonic modes at Γ. One soft mode can dominate that part in a cell.", "known_error": "These weren't themselves checked against measurements. In 356 oxide cells both constants were a median 2% above those of a method in VASP, whose static constant erred by about 25% against measured oxides. That one was 1.6 to 1.8 times too high for five of nine films with much La or Zr, and only 0.4 to 0.6 of the four highest measured constants, those of Nb₂O₅, SrTa₂O₆, LaLuO₃ and a bismuth borate.", "electronic_dielectric_constant": 3.26, "static_dielectric_constant": 9.95, "mean_born_charges_e": {"Al": 2.88, "O": -1.97, "Ti": 4.23}}, "run_times": ["r²SCAN+rVV10 relaxation, perturbation theory with a field and Allen–Feldman sums in our DFT code (99 atoms): 315 s on 16 vCPUs (AMD EPYC)."]}